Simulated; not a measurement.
{"formula": "Hf3Rh4Ag", "space_group": "R-3m", "property": "optical response and colour of a metal", "method": {"name": "r²SCAN", "program": "dft", "known_error": "In our tests on 21 metals, its reflectance near 633 nm missed the measured one by 4 percentage points in the median, but by 19 to 28 in copper, TiN and AuAl₂, and in an earlier test by 38 in VN."}, "notes": ["The spectrum is that of independent particles, without local fields or spin–orbit coupling. The free electrons' damping isn't calculated, but taken as 0.1 eV. The transitions between bands are smeared by 0.1 eV, and their lifetimes, which would smooth peaks and dips, are left out.", "A reflectance is a flat surface's at normal incidence, and the colour is that of its mirror reflection in daylight. They and ε are means over polarisations. The film is free-standing and has that mean ε, and the sunlight is AM1.5G. The sphere is far smaller than the wavelength, and a value for a range is a mean over photon energy. The dip is the lowest clear local minimum from 390 to 750 nm, and its place is only rough.", "The lowest plasmon is taken as the first energy at which ε₁ rises through zero with an ε₂ under 2, or under 5 if that zero is sharp. The strongest peak of energy loss can lie far higher. Over 8 eV ε₁ often grazes zero, so the plasmon can be many eV wide, and another zero could have counted. Its energy hasn't been tested against measurement."], "values": {"unscreened_plasma_energy_of_free_electrons_eV": 4.15, "least_unscreened_plasma_energy_over_polarisations_eV": 3.81, "polarisation_of_plasmon_and_onset": "across c", "lowest_plasmon_eV": 12.32, "interband_onset_eV": null, "reflectance_percent": {"450 nm": 43, "550 nm": 40, "633 nm": 44, "650 nm": 46}, "permittivity_at_633_nm": {"ε1": 2.7, "ε2": 14}, "dip_in_reflectance": {"wavelength_nm": 560, "reflectance_percent": 40}, "interband_ε2": {"0.5 eV": 44, "0.75 eV": 29, "1 eV": 23, "1.25 eV": 24, "1.5 eV": 19, "2 eV": 13, "3 eV": 16, "5 eV": 15}, "colour_CIELAB": {"L*": 70, "a*": 3, "b*": -2, "C*": 4}, "sunlight_absorbed_by_an_opaque_piece_percent": 48, "daylight_through_a_10_nm_film_percent": 33, "width_of_hyperbolic_range_eV": 0.0, "absorption_of_a_small_sphere_in_water_um2_per_um3": {"400 to 700 nm": 13, "700 to 1350 nm": 6.8}, "mean_interband_ε2_from_800_to_2500_nm": 26}, "structure": {"cell": {"a": 4.551, "c": 22.216}, "sites": [["Hf", "3a", 0, 0, 0], ["Hf", "6c", 0, 0, 0.2425], ["Rh", "6c", 0, 0, 0.1182], ["Rh", "6c", 0, 0, 0.3702], ["Ag", "3b", 0, 0, 0.5]], "relaxed_in": "r²SCAN", "starting_structure": "a guess, made by putting other elements into another crystal's structure, and relaxing or resizing it with learned potentials"}, "ground_state": {"method": "r²SCAN", "program": "dft", "energy_above_hull_meV_per_atom": 22, "magnetic_order": "none"}, "notes_on_the_results": {"notes": ["The free electrons' plasma energy is 4.15 eV (4.3 across c and 3.8 along c). The plasmon is given for light polarised across c, where the crystal conducts best. That polarisation's ε₁ first rises through zero at 1.79 eV, but with an ε₂ of 14 that is too damped to count as a plasmon. The lowest zero that is sharp, or has little loss, is the plasmon at 12.32 eV.", "Up to 8 eV, the mean ε₂ of the transitions between bands has a local peak of 17 at 4.5 eV. For light polarised across c, the ε₂ of the transitions between bands is already over 1 at 0.3 eV, the lowest energy that is looked at, so no onset is given. A clear window, in which it stays under 1 just above the plasmon, is looked for only where the plasmon lies under 5 eV.", "At 633 nm, depending on the polarisation, it reflects 44% across c and 46% along c, a contrast of 3 points by the unrounded values.", "The absorption of a small sphere of it in water has no strong, clear peak between 0.5 and 5 eV, but rises to 36 μm² per μm³ by 5 eV. The sphere's plasmon needs ε₁ near −3.5 and a small ε₂.", "From 1.40 eV to 1.79 eV, ε₁ is negative for one polarisation and positive for another, and that is the widest of several such stretches. But to count as hyperbolic it has to be larger in size than ε₂ in both, and no such range is 0.05 eV wide. Within that stretch it comes nearest at 1.56 eV, where ε is −1.9 + 18i across c and 3.4 + 19i along c."]}, "run_times": {"this_property": ["r²SCAN single point with independent-particle optics (8 atoms, 500 k-points, 159 bands, k·p interpolation between the k-points): 96 s on 4 vCPUs (AMD EPYC)."]}}